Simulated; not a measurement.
{"formula": "Sr3LaTi2O8", "space_group": "P1", "property": "orbital make-up of the electronic states", "method": {"name": "r²SCAN+U (U = 1.4 eV on Ti), with Löwdin's projections of the states", "program": "our DFT code", "known_error": "In our tests on eleven compounds of Cr to Ni, VASP's U, which acts on other orbitals than our DFT code's, gave the d states 1 to 9 points more of the valence edge, in one made the lowest empty state another band's, and moved the d states' centre up by up to 0.4 eV and the anion's p down by up to 0.6 in the five where those were compared, while another choice of orbitals often changes a share by 10 to 60% of itself."}, "notes": ["Our DFT code projects the states on free atoms' orbitals, made orthogonal by Löwdin's method, and our own script averages over energy, so counts and shares are approximate.", "A shell's centre is the mean energy of the middle 80% of its filled states, over all its element's atoms, and its marks are the means around their 10% and 90% points. Its count includes its share of the bonds, so a formally empty shell has one too.", "What a shell has below the lowest energy that is counted, as in the 2s bands of N, O and F, is left out, so its count can be short.", "Energies are from the valence-band top, and states are counted down to −12 eV. A shell may have gaps between its marks, so its centre is a mean and needn't be a level. Weight in a distant band can pull a mark far out, and the centre too.", "The U lowers the filled states of the shell that it acts on and raises the empty ones, so these figures depend on its size.", "The shares of the highest filled and the lowest empty state are means over any states that are degenerate with them. Those within 0.3 eV can differ, since a flatter band nearby can outweigh that state.", "The rest of the states lies in shells that aren't named, such as most elements' outer s, or in no orbital, as between the atoms. Most metals' empty p shells aren't projected on, so their neighbours' counts and shares take in part of that weight.", "The empty d shell of Sr is projected on for the shares, and not for the counts.", "The d shells of Sr and La are wide enough to take in part of the neighbours' states, so their weight in the filled states can be too high.", "The f shell of La is empty in the free atom, so its count is mixed in from other states, and its weight in the filled states depends much on the projection.", "r²SCAN puts the empty f levels of La too low, so their share of the lowest empty states can be too high.", "The remaining notes are on the crystal's structure and ground state.", "r²SCAN+U can choose the wrong magnetic order, or give one to a crystal that really has none.", "A U can give moments to a compound with one d electron that really has none, as it does the metal SrVO₃, and VO₂, whose ions really pair.", "With a U, an order of the d orbitals can distort a crystal far more than it really does."], "caution": "The crystal's structure or ground state is in some doubt; see the notes after the results.", "structure": {"cell": {"a": 5.575, "b": 5.592, "c": 6.798, "alpha": 89.96, "beta": 66.18, "gamma": 89.89}, "sites": [["Sr", "1a", 0, 0, 0], ["Sr", "1a", 0.2104, 0.5016, 0.5741], ["Sr", "1a", 0.4942, 0.4907, 0.0041], ["La", "1a", 0.7033, 0.9796, 0.5695], ["Ti", "1a", 0.3537, 0.9958, 0.2869], ["Ti", "1a", 0.8576, 0.4946, 0.2794], ["O", "1a", 0.0172, 0.4753, 0.9701], ["O", "1a", 0.0814, 0.2447, 0.3126], ["O", "1a", 0.1011, 0.7434, 0.2826], ["O", "1a", 0.2032, 0.9764, 0.611], ["O", "1a", 0.5195, 0.0166, 0.9518], ["O", "1a", 0.6016, 0.2498, 0.3038], ["O", "1a", 0.6162, 0.7451, 0.2742], ["O", "1a", 0.6856, 0.5388, 0.6147]], "relaxed_in": "r²SCAN+U (U = 1.4 eV on Ti)", "starting_structure": "a guess, made by putting other elements into another crystal's structure, and relaxing or resizing it with learned potentials"}, "values": {"filled_shells": {"La 5d": {"electrons_per_atom": 1.2, "centre_eV": -5.22, "lower_mark_eV": -6.5, "upper_mark_eV": -3.9}, "La 4f": {"electrons_per_atom": 0.2, "centre_eV": -4.36, "lower_mark_eV": -6.0, "upper_mark_eV": -2.7}, "Ti 3d": {"electrons_per_atom": 2.1, "centre_eV": -5.0, "lower_mark_eV": -6.8, "upper_mark_eV": -0.2}, "O 2p": {"electrons_per_atom": 5.1, "centre_eV": -4.83, "lower_mark_eV": -6.5, "upper_mark_eV": -3.5}}, "shares_within_0.3_eV_of_the_valence_band_top_percent": {"Ti 3d": 79, "O 2p": 15, "Sr 4d": 2, "La 5d": 1, "La 4f": 1, "the rest": 1}, "shares_within_0.3_eV_of_the_conduction_band_bottom_percent": {"Ti 3d": 75, "O 2p": 8, "Sr 4d": 8, "La 5d": 4, "La 4f": 3, "the rest": 1}, "shares_of_the_highest_filled_state_percent": {"Ti 3d": 77, "O 2p": 16, "Sr 4d": 2, "La 4f": 1, "La 5d": 1, "the rest": 2}, "shares_of_the_lowest_empty_state_percent": {"Ti 3d": 75, "Sr 4d": 11, "La 5d": 7, "O 2p": 6, "La 4f": 1, "the rest": 1}}, "ground_state": {"method": "r²SCAN+U", "program": "our DFT code", "energy_above_hull_meV_per_atom": 1, "magnetic_order": "antiferromagnetic"}, "notes_on_the_results": {"notes": ["The remaining notes are on the crystal's structure and ground state.", "The crystal's relaxation began in space group Amm2 with 14 atoms in the primitive cell, and didn't keep that symmetry.", "The lowest calculated mixture of competing phases rests on the fitted energy of Ti, with which that metal's compounds are usually off by 0.1 eV for each of its atoms, and seldom by over 0.3. Alloys and other metal-rich compounds of Ti are left out in r²SCAN+U, and one of them might lower the mixture.", "Against the structure on which the magnetic orders were first compared, the lowest one's relaxation strains the crystal by up to 1.1%.", "The electrons with a U may settle in several states, and this is the lowest that a search found in this cell."]}, "run_times": {"this_property": ["Our DFT code, r²SCAN+U single point with density of states, 2 runs (28 atoms, 80 k-points, 576-point k-mesh for the density of states, spin-polarised): 4.9 to 5.9 min each on 16 vCPUs (AMD EPYC).", "Of these, the runs added for the analysis of the shells (methods run: r²SCAN+U) used 78 vCPU-minutes.", "Of these, the runs added for the analysis of the band edges (methods run: r²SCAN+U) used 94 vCPU-minutes.", "A calculation may also rest on runs that weren't added for it."]}}